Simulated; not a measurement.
{"formula": "OsO(PO4)", "space_group": "C2/c", "property": "relaxed structure and formation energy", "method": {"name": "r²SCAN", "program": "dft", "known_error": "On oxides and halides in our tests, it missed measured formation enthalpies by 0.07 eV per atom and volumes by 1% on average. Its competing phases and elements may have used any of our builds. Put on one zero, their energies agreed within 0.13 meV per atom in nine of ten, but about one magnetic run in fifty ended in another state."}, "notes": ["A learned potential took the relaxation's first steps, and DFT finished it. No distortion of lower symmetry was looked for, except any that an order of spins or orbitals brings, so the crystal may be unstable against one.", "The values with spin–orbit coupling rest on a further run, with no atom moved and the spins started along c. All the others leave it out.", "The hull is built from a list of measured and predicted phases of these elements, in the same method. Most of those were relaxed by a learned potential and then loosely by DFT, which in a few left the potential's cell as it was.", "In our tests the cohesive energies of 22 transition metals missed by 0.4 eV per atom on average, and a compound carries its elements' errors in proportion.", "A label such as O1 counts that element's sites, in the structure's order.", "The formation energy is relative to hcp Os, black P (measured enthalpies usually start from red P or else from white P, which lies higher) and O₂ molecules.", "Its gap is called direct or indirect in the zone of the magnetic cell, which is twice as large as the crystal's primitive cell and folds its bands.", "With spin–orbit coupling a gap in r²SCAN is usually too narrow, so it needn't be nearer the real one than the gap without.", "The magnetic orders were compared without spin–orbit coupling, which is strong on Os, and can change which is lowest.", "r²SCAN can choose the wrong magnetic order, or give one to a crystal that really has none."], "caution": "Some of these results are doubtful; see the notes after them.", "values": {"formation_energy_eV_per_atom": -1.701, "energy_above_hull_meV_per_atom": 0, "cohesive_energy_eV_per_atom": 5.37, "band_gap_eV": 0.69, "gap_is_direct": false, "least_direct_gap_eV": 0.74, "density_g_per_cm3": 5.8, "volume_Å3_per_atom": 12.31, "magnetic_order": "antiferromagnetic", "kind_of_order_is_decided_in_this_method": true, "net_moment_μB_per_formula_unit": 0.0, "formation_energy_with_spin_orbit_eV_per_atom": -1.704, "band_gap_with_spin_orbit_eV": 0.57, "dimensions_of_bonding": 3, "is_polar": false, "nearest_neighbours_Å": {"P–O": 1.53, "Os–O": 1.86}, "neighbours": {"Os": "6 O (2 at 1.86, 2 at 1.97 and 2 at 1.98 Å) [OsO₆ octahedron]", "P": "4 O (2 at 1.53 and 2 at 1.54 Å)", "O1": "2 Os at 1.86 Å (146° apart)", "O2": "1 P at 1.54 Å and 1 Os at 1.98 Å (P–O–Os 130°)", "O3": "1 P at 1.53 Å and 1 Os at 1.97 Å (P–O–Os 143°)"}, "shortest_distances_of_other_pairs_Å": {"Os–Os": 3.56}, "lowest_mixture_of_other_formulas": [{"formula": "Os2O(PO4)(P2O7)", "space_group": "Pbcm", "share_of_atoms": 0.809, "formation_energy_eV_per_atom": -1.805, "structure_is_by_analogy": true}, {"formula": "Os2O5", "space_group": "C2/c", "share_of_atoms": 0.111, "formation_energy_eV_per_atom": -1.088, "structure_is_from": "OQMD"}, {"formula": "OsO4", "space_group": "C2/c", "share_of_atoms": 0.079, "formation_energy_eV_per_atom": -1.023, "structure_is_from": "the Materials Project"}], "energy_above_that_mixture_meV_per_atom": -37}, "structure": {"cell": {"a": 6.697, "b": 8.058, "c": 7.122, "beta": 116.26}, "sites": [["Os", "4a", 0, 0, 0], ["P", "4e", 0, 0.329, 0.25], ["O", "4e", 0, 0.9328, 0.25], ["O", "8f", 0.0912, 0.2228, 0.1254], ["O", "8f", 0.1851, 0.4411, 0.4032]], "relaxed_in": "r²SCAN", "before_relaxation": {"source": "a calculated one from the Open Quantum Materials Database", "space_group": "C2/c", "cell": {"a": 6.672, "b": 7.963, "c": 7.051, "beta": 115.51}, "sites": [["Os", "4a", 0, 0, 0], ["P", "4e", 0, 0.3334, 0.25], ["O", "4e", 0, 0.9343, 0.25], ["O", "8f", 0.1006, 0.2266, 0.1289], ["O", "8f", 0.1811, 0.4474, 0.4072]]}}, "notes_on_the_results": {"notes": ["Through its 6 O, Os shares corners with 2 Os (Os–O–Os 146°) and 4 P. Through its 4 O, P shares corners with 4 Os.", "Another structure of this formula, one built by analogy with a form of RePO₅, in space group C2/c too, lies 3 meV per atom above the crystal, which counts as a tie, and its volume is about 14% larger.", "Without a U, the gap in r²SCAN of a compound with moments on an open d shell can be several times too narrow."]}, "run_times": {"relaxation_and_ground_state": ["The learned potential PET-MAD, first guess at the structure, which DFT may not use (14 atoms): 9 s on 4 vCPUs (AMD EPYC).", "r²SCAN single point, 4 runs (14 atoms): from 9 s (160 k-points, light settings) to 15 s (63 k-points, spin-polarised) on 4 vCPUs, summing to 46 s.", "r²SCAN single point, 18 runs (spin-polarised): from 5 s (14 atoms, 160 k-points, light settings) to 36 s (14 atoms, 528 k-points) on 16 vCPUs, summing to 4.2 min.", "r²SCAN relaxation, 9 runs (spin-polarised): from 23 s (14 atoms, 245 k-points, 7 steps) to 3.3 min (28 atoms, 140 k-points, 9 steps) on 16 vCPUs, summing to 9.1 min.", "r²SCAN single point with band energies, 4 runs (28 atoms, spin-polarised): from 7 s (45 k-points, bands at 13 k-points) to 23 s (120 k-points, bands at 148 k-points) on 16 vCPUs, summing to 62 s.", "r²SCAN+SOC single point with band energies, 2 runs (28 atoms, 45 k-points): 24 s (bands at 13 k-points) and 81 s (with a search for the band edges over many further k-points) on 16 vCPUs.", "Together these used 4.4 vCPU-hours."]}}